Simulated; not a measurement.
{"series": "CH3CH(CH3)CH2C(CH3)CH3* → CH3CH(CH3)CHC(CH3)CH3* + H*, on the clean faces of conductors", "what_changes": "the face", "about": "These values are gathered from the members' own records, and the series may have further members that aren't given here. A pair of members is compared in the methods that have both. The methods disagree on it if two put it in opposite orders, each by more than any stated margin, and it's otherwise too close to tell if one is within that margin. Signs are counted likewise. A percentage is null where the mean size is within the margin. Agreement between methods doesn't show that they're right.", "quantities": [{"quantity": "the reaction's energy, in eV", "methods_and_checks": ["Plane-wave PAW DFT. rev-vdW-DF2 made the structures and vibrations, from starts that learned potentials proposed, and r²SCAN+rVV10, optB88-vdW and RPBE are single points on those structures. optB88-vdW is close kin to rev-vdW-DF2, so their agreement shows little, and RPBE has no dispersion, so it binds large fragments too weakly. A star marks what is adsorbed. Each fragment is alone in its cell on a clean face, where a film that grows is crowded and rough. Energies are electronic, with no zero-point energy unless they say so. Against 9 binding energies of H, O and small molecules on Ru, Rh and Ir, derived from measurements, the mean absolute error was 0.33 eV (29% of the mean size) in rev-vdW-DF2, 0.49 (43%) in r²SCAN+rVV10, 0.33 (29%) in optB88-vdW and 0.29 (25%) in RPBE. In rev-vdW-DF2, all of them were too strong. RPBE's error is mostly that of NH₃ and two alkanes, which it binds too weakly or not at all. In rev-vdW-DF2, 7 differences between them of over 0.2 eV (0.61 on average) were 25% off, and 100% had the right sign. So rev-vdW-DF2 missed our pass mark (0.2 eV and 25%, with differences under 50% off and 85% right in sign). Trends between faces are barely tested. No measured case had a halogen, a precursor or a large ligand, or was on Mo or a compound."], "members": [{"member": "Ru(0001)", "rev-vdW-DF2": -0.57, "r²SCAN+rVV10": -0.66, "optB88-vdW": -0.42, "RPBE": -0.4}, {"member": "Ru(10-11)", "rev-vdW-DF2": -0.65, "r²SCAN+rVV10": -0.79, "optB88-vdW": -0.51, "RPBE": -0.41}, {"member": "Ru(10-15)", "rev-vdW-DF2": -0.66, "r²SCAN+rVV10": -0.71, "optB88-vdW": -0.63, "RPBE": -0.7}], "agreement": {"margin": 0.05, "all methods but RPBE": {"on_each_member's_sign": {"agree": 3, "disagree": 0}, "on_each_pair's_order": {"agree": 1, "disagree": 1, "too_close_to_tell": 1}}, "all methods": {"on_each_member's_sign": {"agree": 3, "disagree": 0}, "on_each_pair's_order": {"agree": 0, "disagree": 1, "too_close_to_tell": 2}}, "r²SCAN+rVV10 against rev-vdW-DF2": {"on_each_member's_sign": {"agree": 3, "disagree": 0}, "on_each_pair's_order": {"agree": 1, "disagree": 0, "too_close_to_tell": 2}, "mean_difference": -0.0933, "mean_absolute_difference_as_percent_of_the_mean_size": 14.9, "mean_absolute_difference_in_changes_between_members_as_percent_of_their_mean_size": 100.0}, "optB88-vdW against rev-vdW-DF2": {"on_each_member's_sign": {"agree": 3, "disagree": 0}, "on_each_pair's_order": {"agree": 2, "disagree": 0, "too_close_to_tell": 1}, "mean_difference": 0.107, "mean_absolute_difference_as_percent_of_the_mean_size": 17.0, "mean_absolute_difference_in_changes_between_members_as_percent_of_their_mean_size": 133.3}, "RPBE against rev-vdW-DF2": {"on_each_member's_sign": {"agree": 3, "disagree": 0}, "on_each_pair's_order": {"agree": 1, "disagree": 0, "too_close_to_tell": 2}, "mean_difference": 0.123, "mean_absolute_difference_as_percent_of_the_mean_size": 23.9, "mean_absolute_difference_in_changes_between_members_as_percent_of_their_mean_size": 311.1}}}, {"quantity": "the barrier, as the rise from the reactants to the highest of them, the top and the products, in eV", "methods_and_checks": ["Plane-wave PAW DFT. rev-vdW-DF2 made the structures and vibrations, from starts that learned potentials proposed, and r²SCAN+rVV10, optB88-vdW and RPBE are single points on those structures. optB88-vdW is close kin to rev-vdW-DF2, so their agreement shows little, and RPBE has no dispersion, so it binds large fragments too weakly. A star marks what is adsorbed. Each fragment is alone in its cell on a clean face, where a film that grows is crowded and rough. Energies are electronic, with no zero-point energy unless they say so. Against 15 barriers of small molecules on Ru, Rh, Ir and NiAl, derived from measurements (three are those of functionals that match molecular beams, one of them RPBE), the mean absolute error was 0.41 eV (46% of the mean size) in rev-vdW-DF2, 0.50 (55%) in r²SCAN+rVV10, 0.35 (39%) in optB88-vdW and 0.16 (18%) in RPBE. On average rev-vdW-DF2 put the 7 from the gas 0.56 eV (77%) too low, the 5 splittings on the surface 0.29 eV (31%) too low and the 3 recombinations 0.28 eV (22%) too high. In rev-vdW-DF2, 29 differences between them of over 0.2 eV (0.87 on average) were 58% off, and 86% had the right sign. So rev-vdW-DF2 missed our pass mark (0.2 eV and 25%, with differences under 50% off and 85% right in sign). RPBE met it. Trends between faces are barely tested. No measured case had a halogen, a precursor or a large ligand, or was on Mo or a silicide."], "members": [{"member": "Ru(0001)", "rev-vdW-DF2": 0.29, "r²SCAN+rVV10": 0.27, "optB88-vdW": 0.38, "RPBE": 0.25}, {"member": "Ru(10-11)", "rev-vdW-DF2": 0.04, "r²SCAN+rVV10": 0.01, "optB88-vdW": 0.14, "RPBE": 0.08}, {"member": "Ru(10-15)", "rev-vdW-DF2": 0.09, "r²SCAN+rVV10": 0.16, "optB88-vdW": 0.09, "RPBE": 0.0}], "agreement": {"margin": 0.05, "all methods but RPBE": {"on_each_member's_sign": {"agree": 2, "disagree": 0, "too_close_to_tell": 1}, "on_each_pair's_order": {"agree": 2, "disagree": 0, "too_close_to_tell": 1}}, "all methods": {"on_each_member's_sign": {"agree": 1, "disagree": 0, "too_close_to_tell": 2}, "on_each_pair's_order": {"agree": 2, "disagree": 1}}, "r²SCAN+rVV10 against rev-vdW-DF2": {"on_each_member's_sign": {"agree": 2, "disagree": 0, "too_close_to_tell": 1}, "on_each_pair's_order": {"agree": 2, "disagree": 0, "too_close_to_tell": 1}, "mean_difference": 0.00667, "mean_absolute_difference_as_percent_of_the_mean_size": 28.6, "mean_absolute_difference_in_changes_between_members_as_percent_of_their_mean_size": 40.0}, "optB88-vdW against rev-vdW-DF2": {"on_each_member's_sign": {"agree": 2, "disagree": 0, "too_close_to_tell": 1}, "on_each_pair's_order": {"agree": 2, "disagree": 0, "too_close_to_tell": 1}, "mean_difference": 0.0633, "mean_absolute_difference_as_percent_of_the_mean_size": 45.2, "mean_absolute_difference_in_changes_between_members_as_percent_of_their_mean_size": 40.0}, "RPBE against rev-vdW-DF2": {"on_each_member's_sign": {"agree": 1, "disagree": 0, "too_close_to_tell": 2}, "on_each_pair's_order": {"agree": 2, "disagree": 0, "too_close_to_tell": 1}, "mean_difference": -0.03, "mean_absolute_difference_as_percent_of_the_mean_size": 40.5, "mean_absolute_difference_in_changes_between_members_as_percent_of_their_mean_size": 52.0}}}]}